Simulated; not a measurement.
{"formula": "La2Zr2O7", "space_group": "Fd-3m", "property": "the elastic constants, and the bulk, shear and Young's moduli", "method": {"name": "small strains, starting from the crystal as relaxed in revTPSS", "program": "VASP 6.6.1", "run_in": "revTPSS", "as_run": ["VASP strained the relaxed crystal, in revTPSS."], "in_general": "The cell is strained slightly along each independent direction, its atoms are relaxed, and the elastic constants are read from the stresses, in the ground state's own method and magnetic order. The moduli are Hill's means for a dense polycrystal at 0 K. They say how a perfect crystal gives at first, and nothing of when it yields or breaks. Our DFT code, VASP or ABINIT gives the forces and stresses, and our own scripts fit the constants to them. Outside our DFT code they also relax the atoms, and they correct VASP's stress for its cutoff."}, "notes": ["VASP strained the relaxed crystal, in revTPSS."], "structure": {"origin_choice": 2, "cell": {"a": 10.812}, "sites": [["La", "16c", 0, 0, 0], ["Zr", "16d", 0.5, 0.5, 0.5], ["O", "8a", 0.125, 0.125, 0.125], ["O", "48f", 0.4174, 0.125, 0.125]], "relaxed_in": "revTPSS", "starting_structure": "a measured one from the Crystallography Open Database"}, "values": {"bulk_modulus_in_GPa": 164, "shear_modulus_in_GPa": 86, "Young's_modulus_in_GPa": 220}, "notes_on_the_results": {"notes": ["Elastic constants in GPa (atoms relaxed under strains of about 1%): C₁₁ = 271, C₁₂ = 110, C₄₄ = 90.1.", "A polycrystal, by Hill's mean: bulk modulus 164 GPa, shear modulus 86.0 GPa, Young's modulus 220 GPa, Poisson's ratio 0.28."]}, "run_times": {"this_calculation": ["The learned potential PET-OMat, finite-difference Hessian to precondition DFT's relaxation, 2 runs (22 atoms): 8 to 9 s each on 4 vCPUs (Intel Xeon).", "VASP, revTPSS relaxation in a fixed cell for the elastic constants, 2 runs (22 atoms, 4×4×4 k-mesh): 60 min (6 steps) and 2.0 h (7 steps) on 16 vCPUs.", "Together these used 48 vCPU-hours."]}}